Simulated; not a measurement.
{"film": "amorphous Ga–Zn oxide (Ga:Zn = 5:1)", "defect": "one added H", "method": "Plane-wave PAW DFT in VASP 6.6.1, with the potentials In_d, Ga_d_GW, Zn, O and H, at 450 eV, in a periodic amorphous cell of about 72 metal atoms, made self-consistent at the one k-point (¼, ¼, ¼). Each run begins with a rough one in PBEsol, which in a charged cell gives a BRMIX warning, as it starts from neutral atoms. Every run is a single point at a structure that r²SCAN relaxed in our DFT code, in a cell that a learned potential had quenched. A defect's structure is a minimum from a search about one site. It needn't be the lowest there, nor its charge the stable one. The cell has one defect for about 100 O, and a uniform background cancels any charge. Its O are matched to the perfect film's by the least movement, which also names any vacant site, and a distance from the defect is from the nearest of that site and its H. The O K edge is the absorption of X-rays by one O's 1s electron, in the dipole approximation, as the mean of three polarisations. The cell is made self-consistent, without spin, with a whole 1s electron or half of one taken from that O and from the cell, in the meta-GGA r²SCAN or LAK. With that density held, the empty levels are found at four special k-points. A line's energy is its level, plus the cost in total energy of the whole hole in the same functional, plus one constant for each method, which puts crystalline ZnO's highest peak at 537.6 eV, the median of seven published spectra, which span 1.1 eV. Lines are Gaussians, 1 eV wide at half height, and there are no vibrations or excitations of a second electron. Everything is for 528 to 548 eV. The edge is where the cross-section first reaches 0.25 Mb, the mean energy is weighted by it, and a peak is a maximum that stands out by 3% of the highest. An initial-state shift is the depth of r²SCAN's 1s level with no hole, less the mean in the perfect cell. For that, the levels of the half of the atoms that lie furthest from the defect are aligned with the perfect cell's. The O is the hydroxyl's, or at a vacancy the one within 4 Å whose level the vacancy changes most, up or down. It's compared with the O at the same site of the perfect film. A film's spectrum would be the mean over all its O. The initial-state shifts aren't corrected for the charged defect's periodic images or background. In, Ga and Zn count as bonded to O within 2.65, 2.35 and 2.5 Å, and to H within 2.45, 2.2 and 2.25, and H to O within 1.3.", "film's_making": "The film is modelled by 8 cubic, periodic and stoichiometric cells of 174 atoms, with no surface and no hydrogen of their own. A learned potential cooled each from a melt, at 10 K/ps from 1,900 to 700 K, at no pressure. r²SCAN relaxed the cells to zero pressure, though a cube keeps a shear stress of about 1 GPa, and aged them: it put a vacancy (neutral, and +2) or a proton at each O, or a hydride beside each metal atom, relaxed, undid that and relaxed again, and kept any form that was over 0.04 eV lower with no O–O or metal–metal bond. A wider search can still find lower ones. A sputtered or ALD film isn't made so, and its structure may differ.", "known_errors": "At three sites in r²SCAN with a whole hole, a 3×3×3 mesh in place of the four k-points changed the cross-section by 1% on average, and moved the edge and peaks by at most 0.1 eV, though a faint peak can come or go. No larger cell was tried, and no second code has repeated a spectrum.", "lab_check": "Six measured peaks of crystalline β-Ga₂O₃, In₂O₃ and Mg(OH)₂ were compared with our nearest ones. On the scale that we had fixed beforehand, from the highest peaks of ZnO and MgO, r²SCAN's with a whole hole were 1.0 eV off on average, or 30% of the peaks' spacing, which misses our bar of 15%. That matched different peaks of MgO, so after seeing the spectra we set the scale here on ZnO alone. On it the miss is 0.5 eV (15%) with a whole hole in either functional, which is no fresh test. Half a hole does as well on the oxides, but gives no separate first peak in the hydroxide. The heights weren't checked, and we found no measured spectrum of a film like these or of a defect.", "series": "O K edges: added H atoms in amorphous Ga–Zn oxide (Ga:Zn = 5:1)", "cell": {"name": "cell 8, site 161", "atoms_with_no_defect": "Ga60 Zn12 O102", "side_Å": 12.8, "film's_density_g/cm³": 5.2}, "charge": "+1", "hydrogen_is": "a hydroxyl", "atoms_within_4_Å_of_the_defect_or_described_below,_by_their_numbers_in_this_cell,_xyz_in_Å": "H 174: 0.00 0.00 0.00; O 148: -0.67 0.12 0.78; O 152: 0.86 -0.13 -1.18; Ga 9: -1.59 1.69 0.22; Zn 71: 0.31 -0.95 2.11; Ga 57: -0.05 -0.90 -2.57; Ga 13: 2.48 0.61 -1.48; O 170: -1.67 1.99 -1.57; O 161: 2.28 -0.55 1.97; O 157: -1.21 -2.27 -1.91; O 101: -0.63 3.11 0.83; O 108: 0.51 -2.91 1.60; O 172: 2.54 2.39 -0.76; Ga 30: -2.87 -1.89 -1.22; O 124: -3.20 1.52 1.07; O 163: -1.03 0.29 -3.67; Zn 65: -3.40 -0.29 1.74; O 99: 2.06 2.29 2.29; Ga 58: 0.35 3.11 2.39; O 80: -3.60 -1.65 0.44", "O": "atom 148", "is": "a hydroxyl's O", "neighbours_(and_how_many_O_each_metal_has)": "Ga at 1.90 Å (4 O), Zn at 1.97 Å (4 O); H at 1.032 Å", "from_the_defect_Å": 1.03, "in_the_perfect_film": "Ga at 1.88 Å (4 O), Ga at 1.98 Å (4 O), Zn at 2.00 Å (4 O)", "moved_from_there_Å": 0.84, "initial-state_shift_in_r²SCAN_eV": 0.25, "of_which_the_change_from_the_perfect_film_eV": 0.2, "absorption_in_the_perfect_film": {"cross-section_in_Mb_at_every_0.5_eV_from_528_eV": {"r²SCAN, whole hole": "0.00 0.00 0.00 0.00 0.00 0.00 0.00 0.02 0.07 0.27 0.70 1.11 1.32 1.31 1.08 0.89 0.77 0.72 0.68 0.62 0.64 0.69 0.64 0.57 0.49 0.48 0.48 0.44 0.41 0.41 0.46 0.53 0.52 0.43 0.36 0.35 0.36 0.33 0.30 0.29 0.29", "r²SCAN, half a hole": "0.00 0.00 0.00 0.00 0.00 0.00 0.01 0.04 0.11 0.28 0.52 0.79 1.06 1.18 1.20 1.09 1.00 0.98 0.88 0.82 0.84 0.87 0.86 0.75 0.69 0.67 0.61 0.53 0.48 0.50 0.59 0.66 0.60 0.49 0.46 0.46 0.43 0.38 0.36 0.34 0.32", "LAK, whole hole": "0.00 0.00 0.00 0.00 0.00 0.00 0.01 0.03 0.11 0.38 0.84 1.16 1.28 1.16 0.95 0.84 0.74 0.68 0.65 0.58 0.60 0.64 0.61 0.55 0.49 0.48 0.47 0.44 0.41 0.42 0.47 0.52 0.50 0.41 0.34 0.35 0.35 0.32 0.28 0.28 0.28"}, "peaks_in_eV_(and_Mb)": {"r²SCAN, whole hole": "534.2 (1.35), 538.5 (0.69), 543.7 (0.54)", "r²SCAN, half a hole": "534.9 (1.21), 538.7 (0.88), 543.5 (0.66)", "LAK, whole hole": "534.0 (1.28), 538.5 (0.64), 543.6 (0.53)"}, "edge_eV": {"r²SCAN, whole hole": 532.47, "r²SCAN, half a hole": 532.43, "LAK, whole hole": 532.31}, "mean_energy_eV": {"r²SCAN, whole hole": 538.53, "r²SCAN, half a hole": 538.93, "LAK, whole hole": 538.45}}, "absorption_with_the_defect": {"cross-section_in_Mb_at_every_0.5_eV_from_528_eV": {"r²SCAN, whole hole": "0.00 0.00 0.00 0.00 0.00 0.00 0.00 0.00 0.00 0.02 0.09 0.28 0.55 0.78 0.99 1.03 0.82 0.70 0.73 0.84 0.92 0.90 0.92 0.95 0.97 0.98 0.95 0.90 0.77 0.54 0.42 0.39 0.37 0.33 0.32 0.40 0.49 0.50 0.44 0.39 0.35", "r²SCAN, half a hole": "0.00 0.00 0.00 0.00 0.00 0.00 0.00 0.00 0.01 0.05 0.12 0.24 0.35 0.49 0.74 0.99 0.94 0.73 0.71 0.87 0.96 0.96 0.87 0.78 0.77 0.77 0.73 0.86 1.18 1.30 1.04 0.76 0.60 0.48 0.49 0.57 0.64 0.63 0.54 0.46 0.39", "LAK, whole hole": "0.00 0.00 0.00 0.00 0.00 0.00 0.00 0.00 0.00 0.02 0.10 0.31 0.60 0.81 0.99 1.01 0.81 0.72 0.74 0.83 0.88 0.83 0.84 0.92 0.95 0.96 0.92 0.85 0.74 0.54 0.42 0.39 0.38 0.35 0.33 0.40 0.49 0.50 0.45 0.39 0.34"}, "peaks_in_eV_(and_Mb)": {"r²SCAN, whole hole": "535.3 (1.06), 540.4 (0.98), 546.2 (0.51)", "r²SCAN, half a hole": "535.6 (1.01), 538.2 (0.97), 542.4 (1.31), 546.2 (0.65)", "LAK, whole hole": "535.3 (1.04), 537.9 (0.88), 540.4 (0.96), 546.3 (0.51)"}, "edge_eV": {"r²SCAN, whole hole": 533.43, "r²SCAN, half a hole": 533.56, "LAK, whole hole": 533.38}, "mean_energy_eV": {"r²SCAN, whole hole": 539.72, "r²SCAN, half a hole": 540.45, "LAK, whole hole": 539.7}}, "change_from_the_perfect_film_eV": {"edge": {"r²SCAN, whole hole": 0.96, "r²SCAN, half a hole": 1.14, "LAK, whole hole": 1.06}, "mean energy": {"r²SCAN, whole hole": 1.19, "r²SCAN, half a hole": 1.52, "LAK, whole hole": 1.24}}, "run_times": ["r²SCAN ground state, with core levels and field gradients, in VASP, 2 runs (174 to 175 atoms): 378 to 838 s each on 16 vCPUs (Intel Xeon).", "r²SCAN single point with a core hole, and its absorption at that density, in VASP, 2 runs (174 to 175 atoms): 1,889 to 2,877 s each on 16 vCPUs (AMD EPYC).", "r²SCAN single point with half a core hole, and its absorption at that density, in VASP, 2 runs (174 to 175 atoms): 2,214 to 2,960 s each on 16 vCPUs (AMD EPYC).", "LAK single point with a core hole, and its absorption at that density, in VASP, 2 runs (174 to 175 atoms): 1,732 to 1,906 s each on 16 vCPUs (AMD EPYC, Intel Xeon).", "LAK ground state, with core levels and field gradients, in VASP, 2 runs (174 to 175 atoms): 752 to 797 s each on 16 vCPUs (AMD EPYC, Intel Xeon)."]}